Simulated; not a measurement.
{"material": "V₂H on 3C-SiC(001)", "family": "contacts to silicon carbide", "design": {"semiconductor": "3C-SiC", "face": "(001)", "contact": "V2H"}, "name": "V₂H on 3C-SiC(001)", "semiconductor": "3C-SiC", "semiconductor_face": "(001)", "contact": "V2H", "contact_structure": "relaxed from COD 2300580", "contact_space_group": "C2/m", "spin": "none, so any magnetic order is left out", "terminating_element": null, "segregated_element": null, "method": "Periodic cells of alternating semiconductor and contact, each with two interfaces and its own orientation of the contact, which takes the strain. The learned potential PET-MAD chose each cell's endings and arrangement. Our DFT code then relaxed all but the semiconductor's middle in r²SCAN (PAW, 480 eV). A barrier joins r²SCAN's Fermi level to the bulk's HSE06 band edges through the electrostatic potential in that middle, with spin–orbit coupling in the valence edge. It and the interface energy are means of the cell's two interfaces. The interface energy is against the bulk semiconductor and the strained contact, whose strain energy is the learned potential's, at the chemical potentials given, which are in the middle of any range that is left free, and against the pure element for any added atoms. That with no reservoir has each cell at the potentials that favour it least, of those that the two crystals allow. A relaxation has settled once its forces are under 0.12 eV/Å and the next step promises under 0.03 eV, or once they are under 0.35 eV/Å and two steps have gained under 0.03 eV.", "check_against_measurements": {"summary": "This method failed its comparison with measurements on such contacts. Against 8 published barriers of cleanly laid or reacted contacts on bare 6H-SiC, it was 0.39 eV off (root mean square), and 0.18 eV too high on average. Seven more, on oxygen-covered 3C-SiC, were 0.71 eV too low. Over all 15, the difference between two contacts was 0.51 eV off, which is worse than the 0.41 eV of predicting none, and had the right sign in only 12 of 23 pairs that differ by 0.2 eV or more. Most compounds, and interface energies, are unchecked. The calculated gaps are 0.11 to 0.14 eV under the measured ones in Hara's thesis (Kyoto University). So these values are this method's, and aren't known to be a real contact's.", "properties": {}}, "notes": ["every interface is clean and at 0 K; the search lets the outer 3 to 4 Å of each crystal mix, which for a reactive metal can take up most or all of the contact, as that may be only 11 Å thick", "the search is short and can miss the lowest arrangement, and the barriers have no image lowering or band bending", "the k-mesh is shifted to leave out the zone's centre, so states at a band's very edge aren't sampled; a negative barrier means that the Fermi level lies in the band, and its size is rough", "VASP supplied the band edges' small steps from the k-mesh to the true extrema, and the spin–orbit shift"], "caution": "Some of these results are doubtful; see the notes after them.", "electron_barrier_eV": 0.6, "hole_barrier_eV": 1.62, "hse06_band_gap_eV": 2.22, "interface_energy_J_per_m2": 1.08, "interface_energy_with_no_reservoir_J_per_m2": 1.36, "values_are": "means over the cells", "cells_without_a_result": 0, "barrier_standard_error_eV": 0.19, "barrier_standard_error_is": "from the 0.27 eV by which such a contact's cells usually scatter", "chemical_potentials_against_the_elements_eV": {"Si": -0.36, "C": -0.36, "V": -0.13, "H": -0.27}, "cells": [{"contact_face": "(100)", "contact_strains_percent": [5.0, 4.3], "area_angstrom2": 56.9, "formula": "C63H22Si60V48", "electron_barrier_eV": 0.7, "hole_barrier_eV": 1.52, "interface_energy_J_per_m2": 1.04, "rough_electron_barriers_at_the_semiconductors_upper_and_lower_faces_from_the_field_in_its_middle_eV": [0.8, 0.6], "k_mesh": [4, 4, 1], "largest_force_eV_per_angstrom": 0.105, "relaxation_settled": true, "thickest_mixed_layer_angstrom": 1.2, "contact_atoms": 70, "contact_atoms_over_3.6_angstrom_from_the_semiconductors": 33, "structure_from_the_learned_potential": {"lattice_angstrom": [[6.157, 0.0, 0.0], [0.0, 9.236, 0.0], [1.555, -5.222, 34.848]], "species": ["H", "V", "V", "V", "V", "V", "V", "V", "V", "H", "H", "H", "H", "V", "V", "V", "V", "V", "V", "V", "V", "C", "C", "C", "Si", "Si", "Si", "Si", "Si", "Si", "C", "C", "C", "C", "C", "C", "Si", "Si", "Si", "Si", "Si", "Si", "C", "C", "C", "C", "C", "C", "Si", "Si", "Si", "Si", "Si", "Si", "C", "C", "C", "C", "C", "C", "Si", "Si", "Si", "Si", "Si", "Si", "C", "C", "C", "C", "C", "C", "Si", "Si", "Si", "Si", "Si", "Si", "C", "C", "C", "C", "C", "C", "Si", "Si", "Si", "Si", "Si", "Si", "C", "C", "C", "C", "C", "C", "Si", "Si", "Si", "Si", "Si", "Si", "C", "C", "C", "C", "C", "C", "Si", "Si", "Si", "Si", "Si", "Si", "C", "C", "C", "C", "C", "C", "Si", "Si", "Si", "Si", "Si", "Si", "C", "C", "C", "C", "C", "C", "Si", "Si", "Si", "Si", "Si", "Si", "C", "C", "C", "C", "V", "V", "V", "V", "V", "V", "V", "V", "H", "C", "C", "H", "H", "H", "V", "V", "V", "V", "V", "V", "V", "V", "H", "V", "V", "V", "V", "V", "V", "V", "V", "H", "H", "H", "H", "H", "H", "H", "H", "V", "V", "V", "V", "V", "V", "V", "V", "H", "H", "H", "H"], "cartesian_positions_angstrom": [[0.001, 5.067, -15.003], [3.104, 1.04, -12.562], [0.05, 0.993, -12.481], [3.056, 5.623, -12.43], [4.603, 3.306, -12.682], [1.563, 3.42, -12.662], [-0.001, 5.611, -12.425], [4.641, 7.964, -12.517], [1.542, 7.99, -12.471], [4.653, 0.415, -11.987], [4.577, 4.803, -11.762], [3.074, 0.514, -10.854], [4.62, 7.36, -10.705], [3.085, 3.376, -10.621], [-0.0, 3.349, -10.621], [1.501, 1.299, -10.537], [0.157, 8.008, -10.414], [2.923, 7.99, -10.416], [4.668, 1.129, -10.362], [1.537, 5.555, -10.331], [4.618, 5.611, -10.22], [1.54, 3.232, -9.286], [1.537, 8.978, -9.25], [4.62, 3.22, -9.261], [3.121, 6.12, -8.232], [6.114, 6.126, -8.23], [0.019, 0.011, -8.2], [3.059, 9.219, -8.186], [3.08, 3.126, -8.131], [0.005, 3.133, -8.13], [6.133, 7.688, -7.1], [3.098, 7.677, -7.092], [3.077, 1.547, -7.105], [0.005, 1.556, -7.101], [3.074, 4.632, -7.036], [0.004, 4.638, -7.036], [1.536, 7.691, -6.018], [4.618, 7.684, -5.992], [4.619, 1.538, -5.995], [1.54, 1.538, -5.991], [4.618, 4.634, -5.971], [1.539, 4.638, -5.968], [1.54, 3.078, -4.903], [1.538, 6.171, -4.897], [1.539, -0.004, -4.917], [4.617, 3.076, -4.905], [4.618, 6.161, -4.887], [4.617, -0.001, -4.91], [3.079, 0.0, -3.81], [3.079, 3.079, -3.81], [3.079, 6.157, -3.81], [6.157, 0.0, -3.81], [6.157, 3.079, -3.81], [6.157, 6.157, -3.81], [3.079, 1.539, -2.721], [3.079, 4.618, -2.721], [3.079, 7.696, -2.721], [6.157, 1.539, -2.721], [6.157, 4.618, -2.721], [6.157, 7.696, -2.721], [4.618, 7.696, -1.633], [4.618, 1.539, -1.633], [4.618, 4.618, -1.633], [1.539, 7.696, -1.633], [1.539, 1.539, -1.633], [1.539, 4.618, -1.633], [4.618, 0.0, -0.544], [4.618, 3.079, -0.544], [4.618, 6.157, -0.544], [1.539, 0.0, -0.544], [1.539, 3.079, -0.544], [1.539, 6.157, -0.544], [0.0, 6.157, 0.544], [0.0, 0.0, 0.544], [0.0, 3.079, 0.544], [3.079, 6.157, 0.544], [3.079, 0.0, 0.544], [3.079, 3.079, 0.544], [0.0, 7.696, 1.633], [0.0, 1.539, 1.633], [0.0, 4.618, 1.633], [3.079, 7.696, 1.633], [3.079, 1.539, 1.633], [3.079, 4.618, 1.633], [1.539, 4.618, 2.721], [1.539, 7.696, 2.721], [1.539, 1.539, 2.721], [4.618, 4.618, 2.721], [4.618, 7.696, 2.721], [4.618, 1.539, 2.721], [1.539, 6.157, 3.81], [1.539, 0.0, 3.81], [1.539, 3.079, 3.81], [4.618, 6.157, 3.81], [4.618, 0.0, 3.81], [4.618, 3.079, 3.81], [3.079, 3.077, 4.901], [3.079, 6.156, 4.901], [3.079, -0.002, 4.895], [6.157, 3.077, 4.901], [6.157, 6.156, 4.902], [6.157, -0.002, 4.895], [6.158, 1.533, 5.984], [3.078, 1.533, 5.983], [6.158, 7.699, 5.988], [3.078, 7.698, 5.987], [6.157, 4.617, 5.997], [3.079, 4.618, 5.996], [4.618, 1.527, 7.073], [1.54, 1.527, 7.074], [1.54, 7.702, 7.079], [4.618, 7.702, 7.078], [4.618, 4.614, 7.091], [1.54, 4.615, 7.09], [4.619, 3.054, 8.163], [1.539, 3.055, 8.164], [1.539, 6.171, 8.172], [4.619, 6.171, 8.17], [1.539, -0.001, 8.176], [4.62, -0.0, 8.175], [6.158, 3.037, 9.251], [3.08, 3.038, 9.249], [6.158, 6.179, 9.262], [3.08, 6.178, 9.259], [3.08, 0.005, 9.273], [0.001, 0.004, 9.277], [3.078, 4.599, 10.278], [6.157, 4.599, 10.28], [3.08, 7.717, 10.367], [0.002, 7.717, 10.375], [3.079, 1.521, 10.381], [6.156, 1.52, 10.382], [4.617, 4.588, 11.33], [1.54, 4.582, 11.331], [4.615, 7.745, 11.511], [1.546, 7.741, 11.513], [1.54, 1.522, 11.539], [4.618, 1.527, 11.542], [1.549, 6.07, 12.428], [4.616, 6.076, 12.428], [4.603, 3.152, 12.511], [1.538, 3.145, 12.511], [0.007, 6.777, 13.509], [3.082, 6.774, 13.526], [3.082, 2.406, 13.667], [6.133, 2.376, 13.665], [1.552, 9.196, 13.703], [4.623, 0.006, 13.726], [1.478, 4.672, 13.897], [4.673, 4.674, 13.897], [3.072, 4.032, 14.383], [0.016, 8.313, 14.722], [3.093, 8.301, 14.736], [1.175, 1.389, 14.772], [-0.039, 3.711, 14.789], [3.091, 2.143, 15.43], [4.672, 7.395, 15.81], [1.534, 7.364, 15.825], [3.054, 4.93, 15.924], [0.026, 5.01, 15.99], [0.023, 0.558, 16.037], [4.692, 2.676, 16.002], [3.109, 0.506, 16.067], [1.501, 2.712, 16.04], [3.775, 6.228, 16.867], [1.561, 0.412, 18.056], [1.54, 5.046, 17.994], [4.636, 0.506, 18.01], [4.649, 5.068, 17.974], [0.025, 7.374, 18.013], [-0.007, 2.734, 18.04], [3.106, 7.388, 18.027], [3.123, 2.741, 18.06], [6.156, 4.403, 18.551], [3.098, 4.431, 18.525], [6.123, 9.035, 18.581], [3.15, 9.041, 18.608], [4.623, 1.161, 19.667], [4.654, 6.699, 18.622], [1.558, 2.094, 18.626], [1.57, 6.695, 18.545], [6.139, 0.446, 20.223], [6.154, 4.993, 20.196], [3.122, 0.446, 20.261], [3.131, 5.011, 20.189], [4.647, 7.391, 20.225], [4.646, 2.833, 20.233], [1.577, 7.349, 20.185], [1.556, 2.782, 20.268], [3.08, 1.081, 21.872], [3.114, 5.702, 21.792], [6.166, 1.091, 21.83], [7.025, 6.12, 21.217]]}, "structure_relaxed_in_r2scan": {"lattice_angstrom": [[6.157, 0.0, 0.0], [0.0, 9.236, 0.0], [1.531, -5.075, 34.861]], "species": ["H", "V", "V", "V", "V", "V", "V", "V", "V", "H", "H", "H", "H", "V", "V", "V", "V", "V", "V", "V", "V", "C", "C", "C", "Si", "Si", "Si", "Si", "Si", "Si", "C", "C", "C", "C", "C", "C", "Si", "Si", "Si", "Si", "Si", "Si", "C", "C", "C", "C", "C", "C", "Si", "Si", "Si", "Si", "Si", "Si", "C", "C", "C", "C", "C", "C", "Si", "Si", "Si", "Si", "Si", "Si", "C", "C", "C", "C", "C", "C", "Si", "Si", "Si", "Si", "Si", "Si", "C", "C", "C", "C", "C", "C", "Si", "Si", "Si", "Si", "Si", "Si", "C", "C", "C", "C", "C", "C", "Si", "Si", "Si", "Si", "Si", "Si", "C", "C", "C", "C", "C", "C", "Si", "Si", "Si", "Si", "Si", "Si", "C", "C", "C", "C", "C", "C", "Si", "Si", "Si", "Si", "Si", "Si", "C", "C", "C", "C", "C", "C", "Si", "Si", "Si", "Si", "Si", "Si", "C", "C", "C", "C", "V", "V", "V", "V", "V", "V", "V", "V", "H", "C", "C", "H", "H", "H", "V", "V", "V", "V", "V", "V", "V", "V", "H", "V", "V", "V", "V", "V", "V", "V", "V", "H", "H", "H", "H", "H", "H", "H", "H", "V", "V", "V", "V", "V", "V", "V", "V", "H", "H", "H", "H"], "cartesian_positions_angstrom": [[0.016, 5.052, -15.024], [3.107, 1.016, -12.591], [0.046, 0.982, -12.512], [3.075, 5.595, -12.443], [4.606, 3.267, -12.67], [1.568, 3.378, -12.646], [0.026, 5.58, -12.442], [4.634, 7.948, -12.494], [1.544, 7.993, -12.457], [4.662, 0.41, -11.939], [4.634, 4.779, -11.775], [3.094, 0.596, -10.86], [4.628, 7.314, -10.702], [3.076, 3.348, -10.645], [-0.008, 3.329, -10.646], [1.474, 1.24, -10.566], [0.149, 8.044, -10.406], [2.964, 8.05, -10.406], [4.704, 1.041, -10.299], [1.545, 5.537, -10.356], [4.612, 5.561, -10.234], [1.541, 3.227, -9.297], [1.546, 8.943, -9.235], [4.613, 3.212, -9.27], [3.123, 6.132, -8.226], [6.112, 6.133, -8.227], [0.02, -0.004, -8.195], [3.073, 9.218, -8.179], [3.077, 3.125, -8.145], [-0.0, 3.124, -8.149], [6.135, 7.686, -7.092], [3.1, 7.679, -7.084], [3.075, 1.546, -7.109], [0.005, 1.549, -7.108], [3.075, 4.628, -7.045], [0.003, 4.629, -7.047], [1.537, 7.688, -6.013], [4.62, 7.682, -5.987], [4.619, 1.537, -5.999], [1.54, 1.537, -5.993], [4.618, 4.626, -5.974], [1.539, 4.631, -5.974], [1.54, 3.076, -4.902], [1.538, 6.166, -4.898], [1.539, -0.004, -4.914], [4.618, 3.072, -4.904], [4.618, 6.157, -4.889], [4.618, -0.001, -4.909], [3.079, 0.0, -3.81], [3.079, 3.079, -3.81], [3.079, 6.157, -3.81], [6.157, 0.0, -3.81], [6.157, 3.079, -3.81], [6.157, 6.157, -3.81], [3.079, 1.539, -2.721], [3.079, 4.618, -2.721], [3.079, 7.696, -2.721], [6.157, 1.539, -2.721], [6.157, 4.618, -2.721], [6.157, 7.696, -2.721], [4.618, 7.696, -1.633], [4.618, 1.539, -1.633], [4.618, 4.618, -1.633], [1.539, 7.696, -1.633], [1.539, 1.539, -1.633], [1.539, 4.618, -1.633], [4.618, 0.0, -0.544], [4.618, 3.079, -0.544], [4.618, 6.157, -0.544], [1.539, 0.0, -0.544], [1.539, 3.079, -0.544], [1.539, 6.157, -0.544], [0.0, 6.157, 0.544], [0.0, 0.0, 0.544], [0.0, 3.079, 0.544], [3.079, 6.157, 0.544], [3.079, 0.0, 0.544], [3.079, 3.079, 0.544], [0.0, 7.696, 1.633], [0.0, 1.539, 1.633], [0.0, 4.618, 1.633], [3.079, 7.696, 1.633], [3.079, 1.539, 1.633], [3.079, 4.618, 1.633], [1.539, 4.618, 2.721], [1.539, 7.696, 2.721], [1.539, 1.539, 2.721], [4.618, 4.618, 2.721], [4.618, 7.696, 2.721], [4.618, 1.539, 2.721], [1.539, 6.157, 3.81], [1.539, 0.0, 3.81], [1.539, 3.079, 3.81], [4.618, 6.157, 3.81], [4.618, 0.0, 3.81], [4.618, 3.079, 3.81], [3.079, 3.078, 4.904], [3.079, 6.158, 4.905], [3.079, -0.001, 4.899], [6.157, 3.08, 4.904], [6.157, 6.159, 4.905], [6.157, -0.0, 4.898], [6.158, 1.535, 5.986], [3.078, 1.534, 5.987], [6.157, 7.701, 5.99], [3.078, 7.699, 5.991], [6.157, 4.619, 5.998], [3.079, 4.618, 5.999], [4.619, 1.531, 7.076], [1.539, 1.532, 7.078], [1.539, 7.705, 7.085], [4.618, 7.706, 7.083], [4.619, 4.617, 7.093], [1.539, 4.618, 7.094], [4.617, 3.06, 8.164], [1.538, 3.062, 8.166], [1.538, 6.172, 8.176], [4.619, 6.172, 8.173], [1.538, 0.002, 8.18], [4.619, 0.003, 8.179], [6.155, 3.039, 9.254], [3.079, 3.039, 9.253], [6.155, 6.186, 9.264], [3.08, 6.186, 9.259], [3.079, 0.014, 9.276], [-0.001, 0.013, 9.282], [3.079, 4.608, 10.288], [6.154, 4.606, 10.287], [3.08, 7.72, 10.371], [-0.002, 7.719, 10.384], [3.079, 1.528, 10.384], [6.154, 1.53, 10.388], [4.616, 4.591, 11.334], [1.538, 4.589, 11.325], [4.608, 7.776, 11.528], [1.549, 7.773, 11.522], [1.542, 1.488, 11.552], [4.613, 1.492, 11.557], [1.543, 6.08, 12.436], [4.616, 6.081, 12.442], [4.615, 3.147, 12.512], [1.545, 3.146, 12.5], [0.002, 6.824, 13.514], [3.084, 6.783, 13.551], [3.085, 2.475, 13.715], [6.153, 2.467, 13.706], [1.556, 9.224, 13.691], [4.594, 0.03, 13.733], [1.472, 4.66, 13.848], [4.697, 4.66, 13.877], [3.078, 4.124, 14.357], [0.015, 8.344, 14.721], [3.077, 8.319, 14.736], [1.201, 1.428, 14.733], [-0.206, 3.579, 15.009], [3.077, 2.165, 15.469], [4.654, 7.396, 15.801], [1.541, 7.376, 15.83], [3.049, 4.932, 15.931], [0.029, 5.031, 15.956], [0.012, 0.549, 16.04], [4.659, 2.675, 16.016], [3.083, 0.502, 16.074], [1.482, 2.723, 16.025], [3.783, 6.234, 16.867], [1.545, 0.462, 18.054], [1.537, 5.077, 17.976], [4.623, 0.505, 18.02], [4.632, 5.058, 17.975], [0.014, 7.389, 18.01], [-0.027, 2.755, 18.068], [3.098, 7.407, 18.036], [3.1, 2.754, 18.083], [6.165, 4.432, 18.559], [3.08, 4.438, 18.542], [6.123, 9.053, 18.597], [3.124, 9.072, 18.617], [4.622, 1.256, 19.619], [4.638, 6.687, 18.656], [1.537, 2.134, 18.675], [1.56, 6.718, 18.593], [6.118, 0.505, 20.247], [6.134, 5.048, 20.209], [3.124, 0.527, 20.273], [3.108, 5.087, 20.177], [4.633, 7.468, 20.214], [4.629, 2.915, 20.267], [1.562, 7.441, 20.19], [1.534, 2.873, 20.298], [3.076, 1.238, 21.853], [3.096, 5.827, 21.752], [6.168, 1.233, 21.805], [6.959, 6.226, 21.191]]}}, {"contact_face": "(11-1)", "contact_strains_percent": [5.2, 4.2], "area_angstrom2": 56.9, "formula": "C64H25Si60V57", "electron_barrier_eV": 0.49, "hole_barrier_eV": 1.73, "interface_energy_J_per_m2": 1.13, "rough_electron_barriers_at_the_semiconductors_upper_and_lower_faces_from_the_field_in_its_middle_eV": [0.27, 0.71], "k_mesh": [4, 4, 1], "largest_force_eV_per_angstrom": 0.1, "relaxation_settled": true, "thickest_mixed_layer_angstrom": 2.0, "contact_atoms": 82, "contact_atoms_over_3.6_angstrom_from_the_semiconductors": 46, "structure_from_the_learned_potential": {"lattice_angstrom": [[6.157, 0.0, 0.0], [0.0, 9.236, 0.0], [-1.552, 1.688, 37.095]], "species": ["H", "H", "H", "H", "H", "H", "H", "H", "V", "V", "V", "V", "V", "V", "V", "V", "C", "H", "V", "V", "V", "V", "V", "V", "V", "V", "C", "C", "C", "C", "Si", "Si", "Si", "Si", "Si", "Si", "C", "C", "C", "C", "C", "C", "Si", "Si", "Si", "Si", "Si", "Si", "C", "C", "C", "C", "C", "C", "Si", "Si", "Si", "Si", "Si", "Si", "C", "C", "C", "C", "C", "C", "Si", "Si", "Si", "Si", "Si", "Si", "C", "C", "C", "C", "C", "C", "Si", "Si", "Si", "Si", "Si", "Si", "C", "C", "C", "C", "C", "C", "Si", "Si", "Si", "Si", "Si", "Si", "C", "C", "C", "C", "C", "C", "Si", "Si", "Si", "Si", "Si", "Si", "C", "C", "C", "C", "C", "C", "Si", "Si", "Si", "Si", "Si", "Si", "C", "C", "C", "C", "C", "C", "Si", "Si", "Si", "Si", "Si", "Si", "C", "C", "C", "C", "C", "C", "Si", "Si", "Si", "Si", "Si", "Si", "V", "C", "C", "C", "C", "V", "V", "V", "V", "V", "V", "C", "V", "V", "H", "H", "H", "V", "V", "V", "V", "V", "V", "V", "V", "H", "H", "H", "H", "H", "V", "V", "V", "V", "V", "V", "V", "V", "H", "H", "H", "H", "V", "V", "V", "V", "V", "V", "V", "V", "H", "H", "H", "H", "V", "V", "V", "V", "V", "V", "V", "V"], "cartesian_positions_angstrom": [[3.05, 5.286, -17.604], [4.588, 7.638, -17.483], [6.165, 0.649, -17.463], [1.457, 2.946, -17.538], [3.115, 1.9, -17.392], [6.126, 6.59, -16.34], [4.579, 4.287, -16.315], [2.076, 4.781, -15.912], [6.148, 1.161, -14.882], [3.062, 6.125, -14.988], [3.086, 1.164, -14.888], [1.534, 3.543, -14.761], [4.63, 8.167, -14.718], [1.52, 8.164, -14.744], [6.151, 5.87, -14.74], [4.61, 3.495, -14.702], [3.072, 4.608, -13.857], [1.565, 2.764, -13.134], [1.523, 1.043, -12.848], [4.638, 1.082, -12.842], [6.071, 3.277, -12.793], [4.564, 5.683, -12.737], [1.587, 5.695, -12.73], [0.003, 8.131, -12.566], [3.078, 8.171, -12.559], [3.158, 3.221, -12.539], [6.156, 1.327, -11.493], [3.079, 1.271, -11.486], [-0.0, 4.817, -11.477], [3.081, 4.778, -11.339], [4.612, 7.713, -10.438], [1.543, 7.708, -10.439], [4.623, 1.471, -10.339], [1.537, 1.464, -10.339], [4.644, 4.686, -10.321], [1.516, 4.685, -10.322], [1.53, 3.069, -9.317], [4.626, 3.071, -9.312], [4.618, 9.21, -9.23], [1.536, 9.205, -9.231], [4.624, 6.21, -9.231], [1.531, 6.207, -9.232], [3.078, 3.078, -8.201], [0.0, 3.073, -8.191], [3.077, 6.191, -8.166], [3.077, 9.216, -8.159], [6.156, 9.215, -8.156], [-0.001, 6.196, -8.156], [3.078, 4.62, -7.106], [0.0, 4.62, -7.102], [3.078, 1.545, -7.097], [0.0, 1.542, -7.091], [3.079, 7.702, -7.052], [-0.001, 7.706, -7.046], [4.618, 4.616, -6.002], [1.54, 4.617, -6.002], [1.54, 1.544, -5.996], [4.617, 1.544, -5.996], [4.617, 7.7, -5.972], [1.54, 7.7, -5.974], [1.539, 3.082, -4.904], [1.54, 6.154, -4.9], [1.54, 0.007, -4.897], [4.617, 3.081, -4.904], [4.617, 6.152, -4.9], [4.616, 0.008, -4.896], [3.079, 0.0, -3.81], [3.079, 3.079, -3.81], [3.079, 6.157, -3.81], [6.157, 0.0, -3.81], [6.157, 3.079, -3.81], [6.157, 6.157, -3.81], [3.079, 1.539, -2.721], [3.079, 4.618, -2.721], [3.079, 7.696, -2.721], [6.157, 1.539, -2.721], [6.157, 4.618, -2.721], [6.157, 7.696, -2.721], [4.618, 7.696, -1.633], [4.618, 1.539, -1.633], [4.618, 4.618, -1.633], [1.539, 7.696, -1.633], [1.539, 1.539, -1.633], [1.539, 4.618, -1.633], [4.618, 0.0, -0.544], [4.618, 3.079, -0.544], [4.618, 6.157, -0.544], [1.539, 0.0, -0.544], [1.539, 3.079, -0.544], [1.539, 6.157, -0.544], [0.0, 6.157, 0.544], [0.0, 0.0, 0.544], [0.0, 3.079, 0.544], [3.079, 6.157, 0.544], [3.079, 0.0, 0.544], [3.079, 3.079, 0.544], [0.0, 7.696, 1.633], [0.0, 1.539, 1.633], [0.0, 4.618, 1.633], [3.079, 7.696, 1.633], [3.079, 1.539, 1.633], [3.079, 4.618, 1.633], [1.539, 4.618, 2.721], [1.539, 7.696, 2.721], [1.539, 1.539, 2.721], [4.618, 4.618, 2.721], [4.618, 7.696, 2.721], [4.618, 1.539, 2.721], [1.539, 6.157, 3.81], [1.539, 0.0, 3.81], [1.539, 3.079, 3.81], [4.618, 6.157, 3.81], [4.618, 0.0, 3.81], [4.618, 3.079, 3.81], [3.07, 3.077, 4.9], [3.079, 6.156, 4.894], [3.078, -0.002, 4.894], [6.166, 3.077, 4.9], [6.158, 6.156, 4.894], [6.158, -0.001, 4.894], [0.009, 4.624, 5.991], [3.068, 4.624, 5.99], [0.01, 1.53, 5.992], [3.07, 1.53, 5.991], [6.148, 7.696, 5.99], [3.089, 7.695, 5.991], [1.54, 7.692, 7.039], [4.617, 4.613, 7.053], [4.618, 1.541, 7.054], [1.54, 4.636, 7.099], [1.541, 1.51, 7.102], [4.62, 7.695, 7.096], [4.617, 6.13, 8.136], [4.619, 0.024, 8.135], [4.616, 3.078, 8.142], [1.542, 3.073, 8.153], [1.539, 6.175, 8.21], [1.539, 9.21, 8.222], [6.158, 3.07, 9.212], [3.079, 3.076, 9.222], [6.04, 6.041, 9.349], [3.199, 6.05, 9.355], [6.028, 0.109, 9.365], [3.213, 0.101, 9.366], [1.536, 7.699, 9.686], [6.148, 4.531, 10.377], [3.09, 1.616, 10.383], [3.08, 4.543, 10.385], [6.139, 1.62, 10.39], [5.805, 7.693, 11.463], [3.386, 7.686, 11.467], [1.514, 5.482, 11.536], [1.549, 0.688, 11.562], [4.624, 5.271, 11.603], [4.606, 0.857, 11.605], [1.508, 7.716, 11.656], [6.137, 3.07, 11.735], [3.085, 3.072, 11.75], [1.524, 3.824, 12.225], [3.144, 7.108, 13.19], [6.14, 2.503, 13.45], [1.516, 7.773, 13.635], [6.097, 5.44, 13.692], [3.033, 0.81, 13.698], [4.536, 3.144, 13.724], [0.073, 0.744, 13.728], [4.7, 7.677, 13.769], [3.127, 5.38, 13.769], [1.595, 3.073, 13.828], [4.63, 0.192, 14.135], [1.519, 6.084, 14.235], [6.156, 4.743, 15.314], [4.6, 2.463, 15.37], [3.07, 0.166, 15.368], [3.022, 3.15, 15.809], [4.572, 5.46, 15.764], [6.15, 7.74, 15.778], [1.494, 0.812, 15.759], [1.584, 5.396, 15.88], [3.114, 7.668, 15.864], [4.669, 0.748, 15.884], [6.212, 3.046, 15.889], [4.604, 4.668, 17.332], [6.11, 6.985, 17.374], [1.499, 9.268, 17.318], [3.071, 2.406, 17.42], [1.504, 3.11, 17.924], [3.041, 5.412, 17.902], [4.576, 7.741, 17.86], [6.147, 0.808, 17.907], [6.19, 5.311, 17.93], [1.555, 7.616, 17.867], [3.079, 0.703, 17.943], [4.657, 3.016, 17.985], [3.671, 4.167, 19.079], [4.065, 6.485, 19.02], [5.464, 8.852, 18.991], [1.534, 1.471, 18.643], [6.15, 2.952, 20.222], [1.476, 5.301, 20.112], [3.05, 7.624, 20.094], [4.626, 0.7, 20.179], [4.577, 5.268, 20.22], [6.132, 7.694, 20.113], [1.5, 0.734, 20.267], [3.079, 2.944, 20.263]]}, "structure_relaxed_in_r2scan": {"lattice_angstrom": [[6.157, 0.0, 0.0], [0.0, 9.236, 0.0], [-1.56, 1.645, 37.073]], "species": ["H", "H", "H", "H", "H", "H", "H", "H", "V", "V", "V", "V", "V", "V", "V", "V", "C", "H", "V", "V", "V", "V", "V", "V", "V", "V", "C", "C", "C", "C", "Si", "Si", "Si", "Si", "Si", "Si", "C", "C", "C", "C", "C", "C", "Si", "Si", "Si", "Si", "Si", "Si", "C", "C", "C", "C", "C", "C", "Si", "Si", "Si", "Si", "Si", "Si", "C", "C", "C", "C", "C", "C", "Si", "Si", "Si", "Si", "Si", "Si", "C", "C", "C", "C", "C", "C", "Si", "Si", "Si", "Si", "Si", "Si", "C", "C", "C", "C", "C", "C", "Si", "Si", "Si", "Si", "Si", "Si", "C", "C", "C", "C", "C", "C", "Si", "Si", "Si", "Si", "Si", "Si", "C", "C", "C", "C", "C", "C", "Si", "Si", "Si", "Si", "Si", "Si", "C", "C", "C", "C", "C", "C", "Si", "Si", "Si", "Si", "Si", "Si", "C", "C", "C", "C", "C", "C", "Si", "Si", "Si", "Si", "Si", "Si", "V", "C", "C", "C", "C", "V", "V", "V", "V", "V", "V", "C", "V", "V", "H", "H", "H", "V", "V", "V", "V", "V", "V", "V", "V", "H", "H", "H", "H", "H", "V", "V", "V", "V", "V", "V", "V", "V", "H", "H", "H", "H", "V", "V", "V", "V", "V", "V", "V", "V", "H", "H", "H", "H", "V", "V", "V", "V", "V", "V", "V", "V"], "cartesian_positions_angstrom": [[3.087, 5.275, -17.527], [4.629, 7.656, -17.458], [6.202, 0.635, -17.482], [1.495, 2.88, -17.559], [3.138, 1.892, -17.377], [6.162, 6.612, -16.26], [4.637, 4.317, -16.261], [1.5, 4.39, -16.157], [6.177, 1.168, -14.861], [3.077, 6.083, -14.946], [3.108, 1.167, -14.868], [1.563, 3.469, -14.657], [4.647, 8.156, -14.711], [1.553, 8.16, -14.727], [6.176, 5.836, -14.692], [4.607, 3.469, -14.717], [3.1, 4.559, -13.829], [1.579, 2.841, -12.983], [1.537, 1.061, -12.883], [4.656, 1.041, -12.878], [6.0, 3.275, -12.776], [4.59, 5.648, -12.705], [1.58, 5.661, -12.714], [0.018, 8.108, -12.588], [3.083, 8.169, -12.598], [3.25, 3.218, -12.451], [6.166, 1.283, -11.501], [3.089, 1.275, -11.498], [0.007, 4.841, -11.457], [3.074, 4.812, -11.338], [4.553, 7.704, -10.42], [1.605, 7.703, -10.42], [4.638, 1.46, -10.364], [1.538, 1.454, -10.357], [4.655, 4.684, -10.313], [1.51, 4.685, -10.308], [1.534, 3.061, -9.324], [4.629, 3.063, -9.319], [4.619, 9.213, -9.233], [1.544, 9.21, -9.233], [4.619, 6.197, -9.223], [1.537, 6.197, -9.223], [3.081, 3.073, -8.207], [0.003, 3.066, -8.196], [3.079, 6.179, -8.154], [3.082, 9.222, -8.155], [6.159, 9.216, -8.16], [-0.0, 6.192, -8.155], [3.079, 4.61, -7.098], [0.001, 4.614, -7.101], [3.08, 1.547, -7.091], [0.002, 1.54, -7.089], [3.079, 7.7, -7.054], [0.001, 7.704, -7.05], [4.619, 4.613, -6.001], [1.539, 4.613, -6.001], [1.541, 1.544, -5.995], [4.618, 1.544, -5.996], [4.617, 7.7, -5.977], [1.54, 7.7, -5.976], [1.539, 3.08, -4.901], [1.54, 6.152, -4.9], [1.54, 0.006, -4.896], [4.618, 3.08, -4.901], [4.618, 6.152, -4.9], [4.617, 0.006, -4.896], [3.079, 0.0, -3.81], [3.079, 3.079, -3.81], [3.079, 6.157, -3.81], [6.157, 0.0, -3.81], [6.157, 3.079, -3.81], [6.157, 6.157, -3.81], [3.079, 1.539, -2.721], [3.079, 4.618, -2.721], [3.079, 7.696, -2.721], [6.157, 1.539, -2.721], [6.157, 4.618, -2.721], [6.157, 7.696, -2.721], [4.618, 7.696, -1.633], [4.618, 1.539, -1.633], [4.618, 4.618, -1.633], [1.539, 7.696, -1.633], [1.539, 1.539, -1.633], [1.539, 4.618, -1.633], [4.618, 0.0, -0.544], [4.618, 3.079, -0.544], [4.618, 6.157, -0.544], [1.539, 0.0, -0.544], [1.539, 3.079, -0.544], [1.539, 6.157, -0.544], [0.0, 6.157, 0.544], [0.0, 0.0, 0.544], [0.0, 3.079, 0.544], [3.079, 6.157, 0.544], [3.079, 0.0, 0.544], [3.079, 3.079, 0.544], [0.0, 7.696, 1.633], [0.0, 1.539, 1.633], [0.0, 4.618, 1.633], [3.079, 7.696, 1.633], [3.079, 1.539, 1.633], [3.079, 4.618, 1.633], [1.539, 4.618, 2.721], [1.539, 7.696, 2.721], [1.539, 1.539, 2.721], [4.618, 4.618, 2.721], [4.618, 7.696, 2.721], [4.618, 1.539, 2.721], [1.539, 6.157, 3.81], [1.539, 0.0, 3.81], [1.539, 3.079, 3.81], [4.618, 6.157, 3.81], [4.618, 0.0, 3.81], [4.618, 3.079, 3.81], [3.068, 3.079, 4.903], [3.078, 6.156, 4.898], [3.078, 0.002, 4.897], [6.167, 3.079, 4.904], [6.157, 6.156, 4.899], [6.156, 0.002, 4.898], [0.008, 4.624, 5.993], [3.066, 4.624, 5.992], [0.009, 1.533, 5.993], [3.065, 1.533, 5.992], [6.147, 7.699, 5.99], [3.086, 7.7, 5.989], [1.538, 7.694, 7.041], [4.615, 4.614, 7.058], [4.614, 1.546, 7.055], [1.538, 4.637, 7.106], [1.537, 1.517, 7.108], [4.615, 7.697, 7.095], [4.613, 6.13, 8.131], [4.613, 0.03, 8.128], [4.612, 3.078, 8.142], [1.536, 3.077, 8.156], [1.536, 6.193, 8.206], [1.534, 9.202, 8.232], [6.151, 3.08, 9.218], [3.074, 3.079, 9.225], [5.999, 6.056, 9.385], [3.235, 6.057, 9.399], [5.983, 0.106, 9.395], [3.248, 0.097, 9.404], [1.533, 7.69, 9.668], [6.147, 4.539, 10.371], [3.076, 1.622, 10.382], [3.082, 4.536, 10.38], [6.143, 1.626, 10.388], [5.807, 7.704, 11.452], [3.373, 7.692, 11.461], [1.512, 5.514, 11.535], [1.548, 0.728, 11.611], [4.614, 5.26, 11.636], [4.602, 0.868, 11.638], [1.504, 7.759, 11.676], [6.131, 3.079, 11.728], [3.092, 3.071, 11.748], [1.525, 3.864, 12.254], [3.129, 7.105, 13.168], [6.136, 2.478, 13.42], [1.508, 7.757, 13.637], [6.104, 5.445, 13.693], [3.024, 0.804, 13.694], [4.545, 3.134, 13.755], [0.062, 0.719, 13.733], [4.682, 7.646, 13.774], [3.128, 5.363, 13.766], [1.588, 3.057, 13.818], [4.622, 0.169, 14.163], [1.538, 6.073, 14.242], [6.162, 4.735, 15.316], [4.604, 2.436, 15.397], [3.066, 0.132, 15.368], [3.021, 3.125, 15.805], [4.577, 5.442, 15.771], [6.154, 7.718, 15.794], [1.487, 0.801, 15.75], [1.589, 5.377, 15.881], [3.107, 7.628, 15.884], [4.674, 0.715, 15.889], [6.21, 3.028, 15.881], [4.63, 4.663, 17.342], [6.147, 6.994, 17.414], [1.538, 9.244, 17.306], [3.091, 2.394, 17.427], [1.515, 3.086, 17.921], [3.047, 5.372, 17.919], [4.591, 7.702, 17.888], [6.162, 0.79, 17.916], [6.204, 5.306, 17.94], [1.574, 7.604, 17.925], [3.097, 0.689, 17.955], [4.669, 2.986, 17.982], [3.675, 4.127, 19.064], [4.076, 6.443, 19.034], [5.51, 8.824, 19.002], [1.561, 1.461, 18.673], [6.175, 2.891, 20.223], [1.511, 5.261, 20.158], [3.078, 7.596, 20.102], [4.651, 0.653, 20.178], [4.61, 5.22, 20.213], [6.152, 7.628, 20.13], [1.507, 0.641, 20.263], [3.102, 2.904, 20.235]]}}], "notes_on_the_results": {"notes": ["in 1 of its 2 cells the two crystals have mixed, so the interface isn't abrupt: the barrier there is that of the mixed layer found, and not of the contact's own crystal and face, and the interface energy includes the heat of that reaction, as far as this thin cell and short search let it go", "the search could add or remove atoms at the chemical potentials given, as if from a reservoir, and the interface energy includes what that gained; had the two crystals been their only source, with pure elements left over, the same cells would give 1.36 J/m², or less if those elements reacted in turn", "in cell 1 the thin contact has sheared, changed its structure or lost its order, as most atoms in its middle have left its crystal's sites, and the interface energy includes what that gained"]}, "run_times": ["structure search with the learned potential PET-MAD, 8 runs (188 to 261 atoms): 892 to 1,406 s each on 16 vCPUs (AMD EPYC).", "r²SCAN relaxation in our DFT code, 2 runs (193 to 206 atoms): 236 to 291 s each on 16 vCPUs (AMD EPYC).", "r²SCAN single point in our DFT code (193 atoms): 793 s on 16 vCPUs (AMD EPYC).", "r²SCAN single point in our DFT code (206 atoms): 179 s on 16 vCPUs (AMD EPYC)."]}